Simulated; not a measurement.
{"defect": "a dangling bond on C, backed by three Si", "passivant": "H", "place": "0.9 Å into the 4H-SiC from interface 2, the C face, (000-1), of 4H-SiC under SiO₂", "stack": "SiO₂ on the polar faces of 4H-SiC (model 4)", "series": ["H on the dangling bonds in a stack of SiO₂ on the polar faces of 4H-SiC (model 4)"], "model": "The clean cell has 280 atoms and is 11.1 × 11.1 Å in the plane. It repeats 15 Å of 4H-SiC and 11 Å of amorphous SiO₂, with no vacuum. In the plane the 4H-SiC has r²SCAN's lattice constant (a = 3.078 Å). The film is one small, fully bonded network of about 2.3 g/cm³, which stands in for the glass. Interface 1 has 11 Si–O bonds to the film, with one C adatom on a hollow between three Si (the H3 site) and one C atom on a Si site of the top plane. Interface 2 has six C–Si and three C–O bonds to the film. The cell is one of 48 networks that were annealed by switching bonds under a model of springs, with eight H atoms on chosen sorts of site. The learned potential PET-MAD relaxed the lowest, and r²SCAN chose among eight for a low energy, a clean gap, a small field in the channel and a usual density. The cell was aged until 47 anneals and pushes with PET-MAD proposed nothing that r²SCAN put 0.01 eV lower. r²SCAN then relaxed its atoms and its period. A real interface has many local structures, and this is only one.", "method": "Plane-wave PAW DFT in our DFT code, with waves that fade out about a cutoff of 510 eV and end at 561, the one k-point (¼, ¼, ¼) and 0.01 eV of Gaussian smearing. The meta-GGA r²SCAN and the screened hybrid HSE06 each relaxed all the atoms, at a fixed lattice. The learned potential PET-MAD, which knows no charge, relaxed 11 starts of the bare defect and 13 with the passivant, and proposed their forms. Rough neutral single points, and then the relaxed states' orbitals, suggested which charges could be stable with the Fermi level between about -1.6 and 4.7 eV on HSE06's scale below. No charge past ±4 was tried, nor past ±2 in a cell that differs from the clean one only by an O atom or an added H. r²SCAN relaxed the likeliest forms, and any that were built by rule, with the charge +1, 0 or −1 when bare and 0 with the passivant. In each charge that the passivated one held, it also relaxed any new form among the lowest two that another learned potential found from those forms and 32 or more distortions. HSE06 relaxed the lowest of them, and further starts. Each charge's lowest state was then solved again with a free spin and a search for lower electronic states. A charge counts only if it stays at the defect, and its periodic images are removed by this study's own solution of Komsa and Pasquarello's model for layered dielectrics. The single points are only of the charges that HSE06 holds. So small a cell can't show a shallow level. A layer's band edges are calculated apart, in the same functional on a k-mesh, and lined up by the potential at its inner atoms. They are the bulk material's, and lack a thin layer's confinement, though a monolayer's are those of the lone sheet. A crystal's have r²SCAN's shift from spin–orbit coupling, which nothing else has, and a glass's lie in the tails of its bands. No energy has vibrations or temperature.", "known_errors": "Against 10 measured activation energies of H₂'s reaction with dangling bonds and of the H's loss, with zero-point terms, HSE06 was 0.35 eV off on average (16% of their size). That missed our marks, but beat predicting no change between like cases. The others' mean misses were: HISS 0.36 eV (17%), r²SCAN 0.39 eV (18%). At the Si and Ge of a channel, its barriers counted from H₂ in the gas were on average 0.33 eV too low (21%), and its energies to free an H atom 0.48 eV too high (18%). Some of the measured barriers count from H₂ dissolved in the oxide, which could move that first error by 0.1 eV (6%) either way. Those are all in Si, SiGe, SiC or SiO₂, and no other material's, passivant's or step's energy was checked. r²SCAN's anharmonic X–H stretches were on average 2.6% from 12 measured ones, some of them on free surfaces. That failed our check, as it did no better between like cases than predicting no change. Against 10 measured levels of dangling bonds at Si and SiC under SiO₂, HSE06 was 0.58 eV off on average (28% of the gap). That failed our check, as it did no better between like cases than predicting no change. On Si its +1/0 levels were on average 0.31 eV too low (28%), and its 0/−1 levels 0.13 eV too high (12%). On SiC those of a C adatom over a second-layer C, which may not be the measured centre, were 2.01 eV too high (62%). On the hollow site, which was tried afterwards, its +1/0 level was 0.43 eV too low (13%), and its 0/−1 level 0.92 eV too high (28%). Against 46 measured levels of main-group defects in bulk crystals, placed in the middle of such stacks' channels, HSE06 gave a value for 43, and was 0.13 eV off on average (7% of the gap). That missed our marks, but beat predicting no change between like cases. Against 24 measured levels of transition metals placed likewise, HSE06 was 0.18 eV off on average (13% of the gap). That passed our check. Against 9 measured levels in insulators, which are less surely assigned, HSE06 gave a value for 7, and was 0.54 eV off on average (8% of the insulator's calculated gap), mostly too low. That missed our marks, but beat predicting no change between like cases. Against 36 measured valence offsets at insulators, HSE06 was 0.73 eV off on average (36% of their size), mostly too low. That missed our marks, but beat predicting no change between like cases. HSE06's isotropic hyperfine couplings were a median of 22% from 9 measured ones. That missed our marks, but beat predicting no change between like cases. This stack's HSE06 barrier for holes from 4H-SiC into amorphous SiO₂, at its (0001) face, is 0.30 eV (11%) under the median of 4 laboratories' measurements, which span 1.1 eV. This stack's HSE06 barrier for electrons from the valence edge of 4H-SiC into amorphous SiO₂, at its (0001) face, is 1.05 eV (18%) under one laboratory's measurement. A 4×4 k-mesh moved r²SCAN's formation energies of seven defects by up to 0.03 eV (about 1%) in a stack on Si that is 12 Å wide, and a Si vacancy's by 0.18 eV (about 5%) in one of 11 Å. The search for forms had one round unless the method says two, and it can miss a lower one, above all in a glass. After one round, a harder search put some charge over 0.1 eV lower in r²SCAN in 18 of 70 random defects, by 0.55 eV on average (19% of those formation energies) and up to 1.3. After two, a third round did so in 8 of 50 others, by 0.47 eV on average (23% of those formation energies) and up to 1.0. A state with fewer than two unpaired electrons had our DFT code's light search for lower electronic states, and its standard one lowered none of 180 such states. In 139 defects, VASP's r²SCAN levels on the same structures differed by 0.02 eV on average (0.8% of the first layer's HSE06 gap). In 73 cases drawn at random, a wider search from another seed found a passivated form over 0.1 eV lower in r²SCAN for 21, by up to 3.44 eV (74% of its binding energy). In 69 cases, VASP's r²SCAN binding energy on the same structures differed by 0.03 eV on average (0.5%).", "notes": ["The passivated site is the clean stack's own, which was built round this H.", "In each charge the search preferred forms in which the passivant stays as a cap on that atom. One with other bonds can be lower.", "The lone interstitial: In HSE06's charge +1 it brings the new bonds C103–H281 and Si115–H281. In HSE06's charge −1 it brings the new bonds Si112–H281, Si114–H281, Si115–H281 and Si145–H281.", "Bare: At a level outside the gap of 4H-SiC, one of the two charges would in time give its carrier to those bands. It stays at the defect here, since this thin cell's gap is wider or its own atoms hold it.", "With the passivant: No other charge was run, as no form had an orbital at the defect that could take one in that range. This cell can't show a shallow level.", "The interstitial H that some binding energies count from isn't at the named place in every charge. In HSE06 its charge −1 lies 5.1 Å into the 4H-SiC."], "conventions": "Edges, levels and orbitals count from each functional's own valence edge of 4H-SiC, where that layer comes nearest to the bare defect, though a lone interstitial inside that layer counts from the edge at its own place. A built-in field makes that edge vary with depth, which moves any energy that changes the charge. A binding energy is what it takes to remove the passivant, and a reaction energy is negative where passivation gives energy off. An energy at an edge or at mid-gap has the Fermi level there in 4H-SiC, and each defect in its lowest held charge. Atoms keep their numbers in the clean stack, added ones follow those, and z runs across the layers. Each near atom is at its periodic image nearest the defect, so a bond may cross the cell's edge. An IAO charge is an atom's charge in our DFT code's intrinsic atomic orbitals.", "band_edges_eV": {"HSE06": {"4H-SiC": {"valence": 0.0, "conduction": 3.13}, "amorphous SiO₂": {"valence": -2.49, "conduction": 4.98}}, "HISS": {"4H-SiC": {"valence": 0.0, "conduction": 3.67}, "amorphous SiO₂": {"valence": -2.86, "conduction": 5.68}}, "TASK": {"4H-SiC": {"valence": 0.0, "conduction": 2.96}, "amorphous SiO₂": {"valence": -2.3, "conduction": 6.2}}, "r²SCAN": {"4H-SiC": {"valence": 0.0, "conduction": 2.6}, "amorphous SiO₂": {"valence": -2.04, "conduction": 4.32}}, "G₀W₀ from HSE06, in the bulk crystal, on HSE06's scale, with no like correction to the defect's levels": {"known_error": "G₀W₀'s edges aren't shown to be better than the hybrids'. It has no vertex terms or vibrations, its gap of Si is 1.41 eV, or 26% over the 1.12 measured at room temperature, and a start from r²SCAN made seven crystals' gaps 6 to 15% narrower.", "4H-SiC": {"valence": -0.68, "conduction": 3.01}}}, "binding_energy_eV": {"against a free H atom": {"with both in charge 0": {"HSE06": 4.45, "HISS": 4.47, "r²SCAN": 4.41}, "at the valence edge": {"HSE06": 4.45, "HISS": 4.47, "r²SCAN": 4.41}, "at mid-gap": {"HSE06": 4.43, "HISS": 4.47, "r²SCAN": 4.26}, "at the conduction edge": {"HSE06": 2.86, "HISS": 2.76, "r²SCAN": 2.96}}, "against interstitial H, as found at one place 7.2 Å into the 4H-SiC": {"at the valence edge, where HSE06 gives that the charge +1": {"HSE06": 2.84, "r²SCAN": 3.15}, "at mid-gap, where HSE06 gives that the charge +1": {"HSE06": 4.38, "r²SCAN": 4.3}, "at the conduction edge, where HSE06 gives that the charge −1": {"HSE06": 1.66, "r²SCAN": 1.81}}}, "reaction_energy_at_mid-gap_eV": {"exchanging atoms with H₂ molecules": {"HSE06": -2.16, "HISS": -2.21, "r²SCAN": -1.92}}, "effect on the gap of 4H-SiC": {"bare, it has a deep level in the gap; with the passivant, it is neutral across the gap": ["HSE06", "HISS", "r²SCAN"]}, "lowest_held_charges_as_the_Fermi_level_rises_through_that_gap": {"bare": {"HSE06": ["0", "−1"], "HISS": ["0", "−1"], "TASK": ["0", "−1"], "r²SCAN": ["0", "−1"]}, "passivated": {"HSE06": ["0"], "HISS": ["0"], "r²SCAN": ["0"]}}, "charge_transition_levels_eV": {"bare": {"+1/0": {"HSE06": -0.35, "HISS": -0.31}, "0/−1": {"HSE06": 1.54, "HISS": 1.97, "TASK": 1.09, "r²SCAN": 1.15}}, "passivated": "No deep level was found."}, "agreement_of_the_functionals": {"spread_of_the_binding_energy_at_mid-gap": "0.21 eV, or 5% of HSE06's binding energy", "all_give_the_reaction_with_the_elements_one_sign": true, "all_give_one_effect_on_the_gap": true}, "bare_at_mid-gap_in_HSE06": [{"charge": "−1", "net_spin_moment_mu_B": 0, "atoms": [{"atom": "C9", "bonds_angstrom": {"Si16": 1.8, "Si30": 1.801, "Si25": 1.805}, "bond_angles_degrees": [110.7, 111.5, 113.6], "iao_charge": -1.2, "iao_charge_in_the_clean_stack": -0.99}], "largest_move_of_a_host_atom_angstrom": {"within 5 Å": 0.08, "beyond": 0.03}, "localised_orbitals": [{"eV": 1.17, "spin": "both", "filling": 1.0, "share_on_the_near_atoms": 0.86, "largest_shares": {"C9": 0.55}}], "included_correction_for_periodic_images_eV": 0.11}], "passivated_in_HSE06": [{"charge": "0", "net_spin_moment_mu_B": 0, "atoms": [{"atom": "C9", "bonds_angstrom": {"H184": 1.099, "Si30": 1.876, "Si16": 1.884, "Si25": 1.885}, "bond_angles_degrees": [107.3, 107.7, 108.7, 109.6, 110.3, 113.0], "iao_charge": -0.99, "iao_charge_in_the_clean_stack": -0.99}, {"atom": "H184", "bonds_angstrom": {"C9": 1.099}, "iao_charge": 0.21, "iao_charge_in_the_clean_stack": 0.21}], "distances_across_the_defect_angstrom": {"C9–H184": 1.1}, "largest_move_of_a_host_atom_angstrom": {"within 5 Å": 0.01, "beyond": 0.0}, "included_correction_for_periodic_images_eV": 0.0, "near_atoms_angstrom": {"C9": [-0.01, -0.01, 0.55], "H184": [0.01, 0.01, -0.55], "Si30": [-0.4, -1.76, 1.08], "Si25": [-1.29, 1.24, 1.13], "Si16": [1.7, 0.48, 1.18], "C2": [2.12, 2.2, 0.54], "C1": [3.0, -0.74, 0.55], "C10": [-0.86, 2.99, 0.48], "C14": [-2.14, -2.26, 0.49], "C7": [-3.03, 0.79, 0.52], "O261": [1.98, -1.7, -1.92], "O245": [2.54, 0.76, -1.88], "Si216": [2.03, 2.18, -1.3], "O238": [0.59, 2.6, -1.9], "O219": [-1.88, 1.88, -1.94], "C45": [-0.4, -1.76, 3.0], "C40": [-1.27, 1.22, 3.04], "C31": [1.72, 0.47, 3.06], "Si54": [0.01, -0.03, 3.66]}}], "hydrogen's_vibrations_in_r²SCAN": {"charge": "0", "stretches_with_only_that_bond's_atoms_moving_per_cm": [{"bond": "C9–H184", "length_angstrom": 1.1, "with_H": {"harmonic": 3001, "anharmonic_fundamental": 2882}, "with_D": {"harmonic": 2203, "anharmonic_fundamental": 2139}}], "harmonic_modes_of_its_H_with_all_other_atoms_held_per_cm": [913, 928, 2896], "their_zero_point_energy_eV": {"H": 0.294, "D": 0.208}}, "run_times": ["r²SCAN relaxation in our DFT code, 24 runs (279 to 281 atoms): 35 to 261 s each on 16 vCPUs (AMD EPYC, Intel Xeon).", "search of the defect's forms with the learned potential PET-MAD, 4 runs (279 to 281 atoms): 246 to 665 s each on 16 vCPUs (AMD EPYC, Intel Xeon).", "r²SCAN single point with a search for lower states in our DFT code, 8 runs (279 to 281 atoms): 85 to 553 s each on 16 vCPUs (AMD EPYC, Intel Xeon).", "r²SCAN rough single points on the proposed forms in our DFT code, 10 runs (279 to 281 atoms): 32 to 112 s each on 16 vCPUs (AMD EPYC, Intel Xeon).", "HSE06 relaxation in our DFT code, 7 runs (280 to 281 atoms): 176 to 930 s each on 16 vCPUs (AMD EPYC).", "HSE06 single point with a search for lower states in our DFT code, 7 runs (279 to 281 atoms): 30 to 41 s each on one H200.", "HSE06 relaxation in our DFT code, 3 runs (279 atoms): 14 to 21 s each on one H200.", "HISS single point with a search for lower states in our DFT code, 4 runs (279 to 280 atoms): 51 to 79 s each on one H200.", "TASK single point with a search for lower states in our DFT code, 4 runs (279 to 280 atoms): 99 to 406 s each on 16 vCPUs (AMD EPYC, Intel Xeon).", "r²SCAN relaxation in our DFT code, 2 runs (280 atoms): 10 to 13 s each on one H100.", "relaxations with a learned potential, and not DFT, 7 runs (280 to 281 atoms): 6 to 11 s each on one shared H100.", "r²SCAN single point with a search for lower states in our DFT code (280 atoms): 14 s on one H100.", "HSE06 relaxation in our DFT code, 2 runs (280 to 281 atoms): 17 to 19 s each on one H100.", "HSE06 single point with a search for lower states in our DFT code (280 atoms): 32 s on one H100.", "HISS single point with a search for lower states in our DFT code (280 atoms): 62 s on one H100.", "r²SCAN displacements of hydrogen in our DFT code (280 atoms): 488 s on 16 vCPUs (AMD EPYC 9755)."]}